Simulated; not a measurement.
{"formula": "K3Ca2HfO6", "space_group": "C2/m", "property": "magnetic ground state among collinear orders", "method": {"name": "r²SCAN", "program": "dft", "known_error": "On oxides and halides that come out as metals without a U in our tests, it told rightly whether a magnet has a net moment or is an antiferromagnet in 25 of 44, and gave moments to 32 of 38 that have no magnetic order. Its competing phases and elements may have used any of our builds. Put on one zero, their energies agreed within 0.13 meV per atom in nine of ten, but about one magnetic run in fifty ended in another state."}, "notes": ["The moments are spins alone, and a site's is that within a sphere whose radius is about 0.4 of its atom's shortest bond.", "A label such as O1 counts that element's sites, in the structure's order.", "The values with spin–orbit coupling rest on a further run, with no atom moved and the spins started along c. All the others leave it out.", "r²SCAN can give a metal moments that are too large, or that the real one lacks, and can choose the wrong order."], "caution": "Some of these results are doubtful; see the notes after them.", "structure": {"cell": {"a": 5.916, "b": 10.241, "c": 6.426, "beta": 107.88}, "sites": [["K", "2a", 0, 0, 0], ["K", "4g", 0, 0.3298, 0], ["Ca", "4h", 0, 0.1666, 0.5], ["Hf", "2d", 0, 0.5, 0.5], ["O", "4i", 0.2623, 0, 0.688], ["O", "8j", 0.213, 0.3496, 0.6875]], "relaxed_in": "r²SCAN", "starting_structure": "a calculated one from the Alexandria database"}, "values": {"magnetic_order": "ferromagnetic", "kind_of_order_is_decided_in_this_method": false, "net_moment_μB_per_formula_unit": 1.0, "magnetisation_T": 0.063, "site_moments_μB": {"O1": 0.17, "O2": 0.16}, "spin_polarisation_at_fermi_level_percent": -100, "whole_band_gap_of_the_insulating_spin_eV": 5.14, "with_spin_orbit": {"sizes_of_spin_moments_μB": {"O": 0.16}, "net_spin_moment_μB_per_formula_unit": 0.99}, "without_it_on_the_same_k_points": {"sizes_of_spin_moments_μB": {"O": 0.16}, "net_spin_moment_μB_per_formula_unit": 1.0}, "list_of_orders": [{"order": "parallel spins", "energy_meV_per_magnetic_atom": 0}, {"order": "spins opposed in all of the O1–O1 pairs at 4.13 Å and none at 5.64 Å", "energy_meV_per_magnetic_atom": 2.2}, {"order": "spins opposed in none of the O1–O1 pairs at 4.13 Å and all at 5.64 Å (0.2 μB on only 1/3 of the O)", "energy_meV_per_magnetic_atom": 6.8}, {"order": "spins opposed in all of the O1–O1 pairs at 4.13 Å and all at 5.64 Å (0.2 μB on only 1/3 of the O)", "energy_meV_per_magnetic_atom": 7.4}]}, "ground_state": {"method": "r²SCAN", "program": "dft", "energy_above_hull_meV_per_atom": 46}, "notes_on_the_results": {"notes": ["By their coarse meshes of k-points, the list's energies can be several meV off.", "The polarisation is averaged over about 0.1 eV, and is negative since it favours the minority spin.", "The magnetic order is undecided, since the lowest states are too close to rank with confidence. One of them has opposed spins and no net moment, and the values are for another.", "This is the lowest state found from 19 collinear starts. The list's distances and energies, per O, are from rougher runs with fewer k-points, on the structure relaxed from parallel spins. With the two compared states relaxed and with the full k-points, the best other state lies 1.9 meV per O higher. The list leaves out the state without moments, which lies at +10.8.", "The ground state's Fermi level lies about 0.1 eV below a gap of about 4.9 eV, with 1 hole between them for every 12 atoms. It is a half-metal, with its gap in the majority spin. The crystal's carriers and moments are those of holes in its anions' p bands. A functional without exact exchange spreads such holes too far, and so can a hybrid on the same symmetric structure. A real crystal would probably trap them, on single anions or in bonds between two, and not be a magnetic metal."]}}